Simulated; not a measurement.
{"formula": "RbCl4F", "space_group": "C2/c", "property": "spin–orbit splittings at the band edges", "method": {"name": "r²SCAN with spin–orbit coupling", "program": "dft", "known_error": "In our tests on 11 semiconductors with no atom heavier than tellurium, r²SCAN's split-off energies were typically 5% under the measured ones (in Carrier and Wei, arXiv:cond-mat/0403409), while its gaps are usually too narrow, and its spin splittings have had only one test against measurement (Sakano et al., arXiv:1205.3005)."}, "notes": ["The bands, and so the gap, were made self-consistent with spin–orbit coupling, with no atom moved.", "The crystal has an inversion, which with time reversal keeps every level twofold, so no band's spins are split.", "Coordinates of k are in the reciprocal axes of the conventional cell.", "The remaining notes are on the crystal's structure and ground state.", "The gap of a halide in r²SCAN+rVV10 is typically 25 to 35% too narrow, by our tests."], "caution": "The crystal's structure or ground state is in some doubt; see the notes after the results.", "values": {"r²SCAN_gap_without_the_coupling_eV": 2.51, "r²SCAN_gap_with_the_coupling_eV": 2.5, "valence_top_at": "Γ", "conduction_bottom_at": "zone-boundary point k = (0, 1, 0)", "valence_spin_splitting_meV": 0, "valence_spin_splitting_coefficient_α_eV_Å": 0, "conduction_spin_splitting_meV": 0, "conduction_spin_splitting_coefficient_α_eV_Å": 0}, "structure": {"cell": {"a": 4.893, "b": 11.74, "c": 11.044, "beta": 95.6}, "sites": [["Rb", "4e", 0, 0.1826, 0.25], ["Cl", "8f", 0.023, 0.1837, 0.9339], ["Cl", "8f", 0.2413, 0.0594, 0.6447], ["F", "4e", 0, 0.5677, 0.25]], "relaxed_in": "r²SCAN+rVV10", "starting_structure": "a calculated one from the Alexandria database"}, "ground_state": {"method": "r²SCAN+rVV10", "program": "dft", "energy_above_hull_meV_per_atom": 36, "magnetic_order": "none"}, "notes_on_the_results": {"notes": ["Without the coupling, neither edge is a threefold level that lies clear of the other bands, so no split-off energy is given.", "The remaining notes are on the crystal's structure and ground state.", "The crystal's relaxation began in space group P-1 with 12 atoms in the primitive cell, and ended within 0.03 Å of the higher symmetry of space group C2/c.", "The crystal's strongest bonds, judged by their lengths, formed layers before its relaxation, and now form a three-dimensional network."]}, "run_times": {"this_property": ["r²SCAN single point (12 atoms, 32 k-points): 12 s on 4 vCPUs (Intel Xeon).", "r²SCAN single point (12 atoms, 140 k-points): 11 s on 16 vCPUs (AMD EPYC).", "r²SCAN single point with band energies, 2 runs (12 atoms, 32 k-points): 10 s (bands at 76 k-points) and 11 s (bands at 142 k-points) on 16 vCPUs (AMD EPYC).", "r²SCAN+SOC single point with band energies (12 atoms, 32 k-points, with a search for the band edges over many further k-points): 18 s on 16 vCPUs (Intel Xeon).", "Together these used 14 vCPU-minutes."]}}